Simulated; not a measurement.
{"formula": "NaAcSiSe4", "space_group": "P2_1/m", "property": "orbital make-up of the electronic states", "method": {"name": "r²SCAN+rVV10, with Löwdin's projections of the states", "program": "our DFT code", "known_error": "In our tests on 61 crystals, our DFT code and VASP agreed within 0.05 eV on a centre and 1 point on a share nine times in ten, but another choice of orbitals often changes a share by 10 to 60% of itself, and typically moves a centre by 0.1 eV, or by 0.3 for an early metal's d and 0.7 for a metal's p."}, "notes": ["Our DFT code projects the states on free atoms' orbitals, made orthogonal by Löwdin's method, and our own script averages over energy, so counts and shares are approximate.", "A shell's centre is the mean energy of the middle 80% of its filled states, over all its element's atoms, and its marks are the means around their 10% and 90% points. Its count includes its share of the bonds, so a formally empty shell has one too.", "Energies are from the valence-band top, and states are counted down to −12 eV, or −17 for Ac 6d, Si 3p and Se 4p. A shell may have gaps between its marks, so its centre is a mean and needn't be a level. Weight in a distant band can pull a mark far out, and the centre too.", "The shares of the highest filled and the lowest empty state are means over any states that are degenerate with them. Those within 0.3 eV can differ, since a flatter band nearby can outweigh that state.", "The rest of the states lies in shells that aren't named, such as most elements' outer s, or in no orbital, as between the atoms. At the lowest empty state it is so large that the named shells are a poor description. Most metals' empty p shells aren't projected on, so their neighbours' counts and shares take in part of that weight.", "The d shell of Ac is wide enough to take in part of the neighbours' states, so its weight in the filled states can be too high.", "The f shell of Ac is empty in the free atom, so its count is mixed in from other states, and its weight in the filled states depends much on the projection.", "These states are calculated without spin–orbit coupling, which would split Se 4p.", "The remaining notes are on the crystal's structure and ground state.", "The gap in r²SCAN+rVV10 is typically 20 to 30% too narrow, by our tests."], "values": {"filled_shells": {"Ac 6d": {"electrons_per_atom": 1.8, "centre_eV": null, "lower_mark_eV": null, "upper_mark_eV": -0.8}, "Ac 5f": {"electrons_per_atom": 0.4, "centre_eV": -1.9, "lower_mark_eV": -6.5, "upper_mark_eV": -0.4}, "Si 3p": {"electrons_per_atom": 2.3, "centre_eV": null, "lower_mark_eV": null, "upper_mark_eV": -2.8}, "Se 4p": {"electrons_per_atom": 4.6, "centre_eV": -1.91, "lower_mark_eV": -4.5, "upper_mark_eV": -0.5}}, "shares_within_0.3_eV_of_the_valence_band_top_percent": {"Se 4p": 92, "Ac 5f": 3, "Ac 6d": 2, "the rest": 3}, "shares_within_0.3_eV_of_the_conduction_band_bottom_percent": {"Ac 6d": 46, "Se 4p": 17, "Si 3p": 2, "Ac 5f": 2, "the rest": 33}, "shares_of_the_highest_filled_state_percent": {"Se 4p": 95, "Ac 6d": 1, "Ac 5f": 1, "the rest": 3}, "shares_of_the_lowest_empty_state_percent": {"Ac 6d": 35, "Se 4p": 20, "Ac 5f": 2, "the rest": 43}}, "structure": {"cell": {"a": 6.908, "b": 6.929, "c": 8.406, "beta": 105.87}, "sites": [["Na", "2e", 0.2466, 0.25, 0.0561], ["Ac", "2e", 0.2306, 0.25, 0.5556], ["Si", "2e", 0.7804, 0.25, 0.7091], ["Se", "2e", 0.5785, 0.25, 0.8764], ["Se", "2e", 0.6209, 0.25, 0.4305], ["Se", "4f", 0.0052, 0.0048, 0.241]], "relaxed_in": "r²SCAN+rVV10", "starting_structure": "a calculated one from the Alexandria database"}, "ground_state": {"method": "r²SCAN+rVV10", "program": "our DFT code", "energy_above_hull_meV_per_atom": 0, "magnetic_order": "none"}, "notes_on_the_results": {"notes": ["Part of Ac 6d lies far down, among the s bands, which pull its lower mark down to −12.4 eV, and can pull its centre too, which comes out at −3.46 eV, so neither is given as a value.", "Part of Si 3p lies far down, among the s bands, which pull its lower mark down to −12.4 eV, and can pull its centre too, which comes out at −5.82 eV, so neither is given as a value."]}, "run_times": {"this_property": ["Our DFT code, r²SCAN+rVV10 single point with density of states (14 atoms, 48 k-points, 504-point k-mesh for the density of states): 86 s on 16 vCPUs (Intel Xeon)."]}}